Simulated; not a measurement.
{"formula": "Sr6Al7O16F", "space_group": "I-42d", "property": "point defect", "of": {"defect": "F vacancy"}, "method": {"name": "r²SCAN supercell at one k-point, searched from several starting structures in PBEsol, corrected for its size, and set against HSE06's band edges", "program": "VASP 6.6.1, with our DFT code for the band edges and the permittivity, and pydefect 0.10.1 for the correction", "known_error": "Seven anion vacancies' levels were 0.6 eV from measured ones on average; formation energies were 0.5 eV off for Schottky and Frenkel pairs, nearly all in halides, and a like calculation of neutral oxygen vacancies was 0.8 eV off."}, "notes": ["Charges from +1 to −1 were calculated, in a supercell of 60 atoms whose images lie 10.7 Å apart. There, at one mean-value k-point, away from Γ, VASP relaxed six defect structures with PBEsol, and then, with r²SCAN, the best at each charge that the defect held. A relaxation stops, often at its first step in the second functional, once it is predicted to gain under 4 meV more in the first or 8 meV in the second, and that gain is counted. One that runs out of steps may have up to 50 meV left. The size correction (after Kumagai and Oba) uses a static permittivity of 9.0 to 9.4 by axis.", "The remaining notes are on the crystal's structure and ground state.", "The gap in r²SCAN is typically 20 to 30% too narrow, by our tests."], "caution": "Some of these results are doubtful; see the notes after them.", "values": {"host_band_gap_eV": 5.26, "stable_charges": [1, 0], "further_charges_may_be_stable": true, "transition_levels": [{"charges": "+1/0", "above_valence_band_eV": 5.17, "below_conduction_band_eV": 0.09, "kind": "shallow donor"}], "formation_energy_with_fermi_level_at_valence_band_top_eV": {"+1": -4.93, "0": 0.24}, "formation_energy_with_fermi_level_in_mid_gap_eV": -2.3, "growth_for_these_energies": {"favours_the_defect": "most", "chemical_potentials_from_elements_at_0_K_eV": {"F": -6.03}, "in_equilibrium_with": ["solid Sr₃Al₄O₉ (structure by analogy)", "solid Sr₂Al₃O₆F (structure by analogy)", "solid Sr₃AlO₄F from the Materials Project", "solid Sr₆Al₇O₁₆ (structure by analogy)"]}, "opposite_growth": {"chemical_potentials_from_elements_at_0_K_eV": {"F": -3.92}, "in_equilibrium_with": ["O₂ gas at 1000 K and 1 bar", "solid Sr₃Al₄O₉ (structure by analogy)", "solid Sr₂Al₃O₆F (structure by analogy)", "solid Sr₃AlO₄F from the Materials Project"], "adds_to_formation_energy_eV": 2.1}}, "structure": {"cell": {"a": 12.376, "c": 12.187}, "sites": [["Sr", "8c", 0, 0, 0.2993], ["Sr", "8d", 0.1057, 0.25, 0.125], ["Sr", "8d", 0.6403, 0.25, 0.125], ["Al", "4a", 0, 0, 0], ["Al", "8d", 0.3731, 0.25, 0.125], ["Al", "16e", 0.0163, 0.7301, 0.392], ["O", "16e", 0.0378, 0.2021, 0.7262], ["O", "16e", 0.048, 0.6021, 0.3373], ["O", "16e", 0.0669, 0.1907, 0.3119], ["O", "16e", 0.1474, 0.7153, 0.8309], ["F", "4b", 0, 0, 0.5]], "relaxed_in": "r²SCAN", "starting_structure": "a guess, made by putting other elements into another crystal's structure, and relaxing or resizing it with learned potentials"}, "ground_state": {"method": "r²SCAN", "program": "our DFT code", "energy_above_hull_meV_per_atom": 1, "magnetic_order": "none"}, "notes_on_the_results": {"notes": ["Aligned by the mean electrostatic potential, HSE06's valence-band top lies 0.79 eV below r²SCAN's, and its conduction-band bottom 0.30 eV above r²SCAN's, whose gap is 4.17 eV with the supercell's settings. Unless it is said below, a deep level stays put while those edges move, so its depth changes by that edge's shift.", "The level (+1/0) is shallow: no deeper state of its electron was found by a search that began in PBEsol, and a hydrogen-like model with a calculated band mass of 0.54 free-electron masses binds it by roughly 0.088 eV.", "At a charge of +1, its 2 nearest Sr (at first 2.45 Å away) move about 0.35 Å outwards.", "These further numbers aren't settled. A state at a charge of 0 isn't counted, since some of the charge is in a band. If it is counted, then by r²SCAN's own states, at +1, 0 and −1, (+1/0) lies 0.03 eV inside the conduction band. A carrier in a wide orbital is counted from its band edge there, and moves with it from r²SCAN to HSE06. The energy of so spread an electron depends on the cell. At its one k-point, the perfect crystal's lowest empty level lies 0.43 eV above the conduction-band bottom.", "With the Fermi level at the valence-band top, O on F's site and a distant vacancy of O together cost 0.6 eV less, so there this vacancy may turn into such a pair.", "F₂ and O₂ are taken as no richer than at 1000 K and 1 bar, and all else is at 0 K. With the Fermi level less than 4.93 eV above the valence-band top its energy is below zero, so it would form until it had pushed the Fermi level back.", "HSE06 often makes so wide a gap too narrow, by a few tenths of an eV or, in the widest, by over 2 eV, so levels may lie further from one edge or both than is given, and one just inside the true gap may be missed. The edges' error also passes into the formation energies of charged states, and of those with a shallow or localised carrier."]}, "run_times": {"this_property": ["Our DFT code, r²SCAN single point (60 atoms, 16 k-points): 46 s on 4 vCPUs (Intel Xeon).", "Our DFT code, HSE06 single point (60 atoms, 2×2×2 k-mesh): 3.4 min on 32 vCPUs (Intel Xeon).", "Our DFT code, r²SCAN single point with band energies (60 atoms, 3×3×3 k-mesh, bands at 4 k-points): 20 s on 16 vCPUs (Intel Xeon).", "Our DFT code, r²SCAN DFPT Γ-point phonons, permittivity and Born charges with their ground state (60 atoms, 16 k-points, further k-points of its own for the field's response): 4.0 min on 16 vCPUs (Intel Xeon).", "pydefect, finite-size charge corrections, 6 runs: 3 to 4 s each on 4 vCPUs (AMD EPYC), summing to 19 s.", "Its runs, timed or not, include those on the perfect crystal, and any on an element, but not those behind its hull of competing phases."]}}